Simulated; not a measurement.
{"formula": "MnFe2O4", "space_group": "Fd-3m", "property": "relaxed structure and ground state", "method": {"name": "PBE+U (U = 3.9 eV on Mn and 3.5 eV on Fe)", "program": "dft", "in_general": "The crystal is relaxed with density functional theory in a plane-wave PAW code, using PBE+U, with spin. That is PBE, a GGA functional, with Dudarev's U of 2.4 eV on V, 2.8 eV on Cr, 3.9 eV on Mn, 3.5 eV on Fe, 3.32 eV on Co, 6.2 eV on Ni, 4.38 eV on Mo and 6.2 eV on W. DFT starts from a learned potential's guess (PET-MAD or PET-OMat) where that lies near the starting structure, and from the starting structure too where the guess goes far. A few collinear magnetic orders are tried wherever a moment survives, and the relaxation keeps the starting symmetry unless such an order, or an order of the orbitals, lowers it. All this is at 0 K, for perfectly ordered crystals, without zero-point energy, spin–orbit coupling or long-range dispersion forces. Each U acts on the metal's d orbitals, made orthogonal to its neighbours' orbitals. The values are those that Wang et al. use (2021, Sci. Rep. 11, 15496), but we refitted V's, Cr's and Fe's to measured enthalpies, since theirs act on other orbitals and are too strong on these. With a U the d electrons can settle in several states, so the DFT code searches for the lowest within the cell. Where its orbitals have less symmetry than the crystal, the atoms are free to follow.", "caveats": ["The reference energies of O₂, F₂, Cl₂ and each metal with a U, and most values of U, were fitted to measured formation enthalpies, which may have included this crystal's.", "It is calculated as a normal spinel, with all the Mn on the tetrahedral sites. Real samples are partly inverted."]}, "values": {"volume_Å3_per_atom": 11.52, "density_g_per_cm3": 4.75, "formation_energy_eV_per_atom": -1.792, "band_gap_eV": 1.04, "least_direct_gap_eV": 1.04, "magnetic_order": "ferrimagnetic", "net_spin_moment_μB_per_formula_unit": 5.0, "largest_atomic_spin_moment_μB": 3.97}, "structure": {"origin_choice": 2, "cell": {"a": 8.642}, "sites": [["Mn", "8a", 0.125, 0.125, 0.125], ["Fe", "16d", 0.5, 0.5, 0.5], ["O", "32e", 0.2615, 0.2615, 0.2615]], "relaxed_in": "PBE+U (U = 3.9 eV on Mn and 3.5 eV on Fe)", "starting_structure": "a measured one from the Crystallography Open Database", "before_relaxation": {"space_group": "Fd-3m", "origin_choice": 2, "cell": {"a": 8.498}, "sites": [["Mn", "8a", 0.125, 0.125, 0.125], ["Fe", "16d", 0.5, 0.5, 0.5], ["O", "32e", 0.2639, 0.2639, 0.2639]]}}, "measured": ["The calculation began from the structure of COD 1528316 (Antic et al., The Journal of Physical Chemistry B, 2004)."], "notes_on_the_results": {"notes": ["Relaxed MnFe₂O₄: space group Fd-3m, 14 atoms in the primitive cell, 11.52 Å³ per atom, 4.75 g/cm³", "Neighbours: Mn has 4 O at 2.04 Å [MnO₄ tetrahedron]. Fe has 6 O at 2.07 Å [FeO₆ octahedron, angles 84 to 96°]. O has 1 Mn at 2.04 Å and 3 Fe at 2.07 Å. The shortest Fe–Fe distance is 3.06 Å, Mn–Fe 3.58 Å and Mn–Mn 3.74 Å.", "Formation energy: −1.792 eV per atom, from Mn's fitted energy, Fe's fitted energy and O₂'s fitted energy.", "Magnetism: ferrimagnetic, with a net moment of 5.00 μB per formula unit (μ₀M = 0.722 T). Spins are parallel out to 3.06 Å, and opposed in all of the Fe–Mn pairs at 3.58 Å and in none of the Mn–Mn pairs at 3.74 Å. The moments within atomic spheres, whose radii are about 0.4 of each atom's shortest bond and so grow with it, are Mn −3.97, Fe 3.92, O 0.28 μB.", "This is the lowest state found from ten collinear starts. On the structure relaxed from parallel spins, rougher runs with fewer k-points give the states these energies in meV per Mn or Fe atom, by the share of pairs that are opposed: this order (none of Fe–Fe at 3.08 Å, all of Fe–Mn at 3.61 Å and none of Mn–Mn at 3.77 Å), −142; half of Fe–Fe at 3.08 Å, 3/4 of Fe–Mn at 3.61 Å and none of Mn–Mn at 3.77 Å, −122; 2/3 of Fe–Fe at 3.08 Å, half of Fe–Mn at 3.61 Å and half of Mn–Mn at 3.77 Å, −101; parallel, 0. With each relaxed and with the full k-points, this state lies 158 meV per Mn or Fe atom below parallel spins. The list leaves out further states, from −97 up.", "Occupations of the d shells' natural orbitals, out of 1 for each spin, with U = 3.5 eV on Fe and 3.9 eV on Mn: Mn, majority 0.99 × 2, 0.98 × 3 and minority 0.08 × 3, 0.04 × 2; Fe, majority 1.00 × 3, 0.99 × 2 and minority 0.30 × 2, 0.09, 0.08 × 2.", "Band gap (PBE+U): 1.04 eV, direct, at Γ. Both edges belong to the minority spin."]}, "run_times": {"this_calculation": ["PBE+U single point, 18 runs (spin-polarised): from 6 s (14 atoms, 4×4×4 k-mesh, light settings) to 44 s (28 atoms, 32 k-points, light settings) on 4 vCPUs, summing to 4.3 min.", "PBE+U relaxation, 5 runs (14 atoms, spin-polarised): from 20 s (4×4×4 k-mesh, 5 steps) to 72 s (75 k-points, 9 steps) on 4 vCPUs (Intel Xeon), summing to 3.8 min.", "PBE+U search for the lowest filling of the orbitals, 2 runs (14 atoms, 16 k-points, spin-polarised, light settings): 94 s to 3.3 min each on 4 vCPUs.", "PBE+U single point with band energies, 2 runs (14 atoms, 6×6×6 k-mesh, spin-polarised): 10 s (bands at 2 k-points) and 20 s (bands at 32 k-points) on 4 vCPUs (Intel Xeon).", "Together these used 54 vCPU-minutes."]}}